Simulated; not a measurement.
{"formula": "Tb2Al3Ge4", "space_group": "Cmce", "property": "electric field gradients and quadrupole couplings", "method": {"name": "r²SCAN", "program": "our DFT code", "known_error": "In our tests on 74 crystals, 83 quadrupole couplings of various elements lay typically 10% from the measured ones, and within 25% four times in five, though small ones can be far off."}, "notes": ["The gradients are for atoms at rest. Vzz is the tensor's principal value of largest size. A coupling is the size of eQVzz/h, for the isotope's tabulated quadrupole moment Q (Stone, IAEA, INDC(NDS)-0833, 2021). A site's number counts its element's sites in the structure's order.", "In our tests on five metals of lanthanides with 4f in the core, each relaxed in both codes, our DFT code's and VASP's gradients at atoms other than the lanthanide and Pt differed by up to a quarter, and small ones and their asymmetries by more.", "Any hyperfine field from the 4f moments of Tb is left out.", "The remaining notes are on the crystal's structure and ground state.", "Tb is calculated as trivalent, with its 4f electrons held in the core, so their moment and levels are left out. Its PAW file is pslibrary's, regenerated with an added f projector that was set by agreement with VASP."], "caution": "Some of these results are doubtful; see the notes after them.", "values": {"sites": {"Tb": {"Vzz_1e21_V_per_m2": null}, "Al1": {"Vzz_1e21_V_per_m2": 2.2, "asymmetry": 0.63, "Vzz_axis": "at 85° to its shortest bond (to Ge)", "isotope": "27Al", "quadrupole_coupling_size_MHz": 7.8, "highest_NQR_line_MHz": 2.19}, "Al2": {"Vzz_1e21_V_per_m2": 2.48, "asymmetry": 0.82, "Vzz_axis": "at 90° to its shortest bond (to Ge)", "isotope": "27Al", "quadrupole_coupling_size_MHz": 8.81, "highest_NQR_line_MHz": 2.4}, "Ge1": {"Vzz_1e21_V_per_m2": 9.4, "asymmetry": 0.07, "isotope": "73Ge", "quadrupole_coupling_size_MHz": 44.6, "highest_NQR_line_MHz": 7.42}, "Ge2": {"Vzz_1e21_V_per_m2": 6.87, "asymmetry": 0.5, "isotope": "73Ge", "quadrupole_coupling_size_MHz": 32.6, "highest_NQR_line_MHz": 5.32}}}, "structure": {"cell": {"a": 6.022, "b": 14.667, "c": 7.838}, "sites": [["Tb", "8f", 0, 0.1144, 0.419], ["Al", "4a", 0, 0, 0], ["Al", "8e", 0.25, 0.2845, 0.25], ["Ge", "8e", 0.25, 0.4552, 0.25], ["Ge", "8f", 0, 0.1866, 0.0545]], "relaxed_in": "r²SCAN", "starting_structure": "a calculated one from the Materials Project"}, "ground_state": {"method": "r²SCAN", "program": "our DFT code", "energy_above_hull_meV_per_atom": 55, "magnetic_order_without_4f_moments": "none"}, "notes_on_the_results": {"notes": ["In 10²¹ V/m², Vzz comes out as −2.88 (asymmetry 0.97) at Tb. That isn't given as a value, since the 4f electrons are frozen as a round shell, which leaves out their own gradient.", "By Löwdin's projections, Al1's p orbital along the axis of Vzz holds 0.60 electrons, and the two across it 0.68 each on average; Al2's p orbital along the axis of Vzz holds 0.60 electrons, and the two across it 0.70 each on average. These counts move charge from anions to cations, so they compare only between sites with like neighbours, and to about 0.03 electron. In our tests an imbalance of under 0.2 electron followed the gradient poorly.", "At Ge1 and Ge2, a coarser mesh of k-points may change the gradient by up to a quarter, or by 0.04 × 10²¹ V/m² where it is small.", "Where the asymmetry is near 1, Vzz's sign and axis say little."]}, "run_times": {"this_property": ["Our DFT code, r²SCAN single point with electric field gradients, 2 runs (18 atoms): 15 s (300 k-points) and 33 s (600 k-points) on 16 vCPUs (AMD EPYC).", "Our DFT code, r²SCAN single point (18 atoms, 300 k-points): 32 s on 16 vCPUs (AMD EPYC).", "Together these used 21 vCPU-minutes."]}}